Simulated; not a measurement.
{"formula": "InVTe2O8", "space_group": "P2_1/c", "property": "electric field gradients and quadrupole couplings", "method": {"name": "r²SCAN+rVV10", "program": "dft", "known_error": "In our tests on 74 crystals, 83 quadrupole couplings of various elements lay typically 10% from the measured ones, and within 25% four times in five, though small ones can be far off."}, "notes": ["The gradients are for atoms at rest. Vzz is the tensor's principal value of largest size. A coupling is the size of eQVzz/h, for the isotope's tabulated quadrupole moment Q (Stone, IAEA, INDC(NDS)-0833, 2021). A site's number counts its element's sites in the structure's order.", "Spin–orbit coupling is left out, which can move the gradients at and beside In and Te. In our tests it moved some heavy elements' by next to nothing, and Bi's in Bi₂Se₃ by over half.", "The remaining notes are on the crystal's structure and ground state.", "In our tests on thirteen oxides of pentavalent V, the gap in r²SCAN was from 13% narrower than the measured one to 30% wider, and more often wider."], "caution": "Some of these results are doubtful; see the notes after them.", "structure": {"cell": {"a": 7.831, "b": 5.122, "c": 17.894, "beta": 112.01}, "sites": [["In", "4e", 0.0231, 0.2216, 0.1748], ["V", "4e", 0.2879, 0.2029, 0.4265], ["Te", "4e", 0.2049, 0.6505, 0.0669], ["Te", "4e", 0.3525, 0.7359, 0.2796], ["O", "4e", 0.0323, 0.1096, 0.5678], ["O", "4e", 0.0985, 0.1075, 0.904], ["O", "4e", 0.1173, 0.5639, 0.2516], ["O", "4e", 0.2426, 0.5687, 0.8597], ["O", "4e", 0.274, 0.0302, 0.2143], ["O", "4e", 0.3443, 0.0845, 0.5284], ["O", "4e", 0.3592, 0.5587, 0.176], ["O", "4e", 0.4524, 0.1257, 0.9169]], "relaxed_in": "r²SCAN+rVV10", "starting_structure": "a measured one from the Crystallography Open Database"}, "values": {"sites": {"In": {"Vzz_1e21_V_per_m2": -3.59, "asymmetry": 0.84, "Vzz_axis": "towards a neighbouring O", "isotope": "115In", "quadrupole_coupling_size_MHz": 67.1, "highest_NQR_line_MHz": 10.5}, "V": {"Vzz_1e21_V_per_m2": 2.68, "asymmetry": 0.98, "isotope": "51V", "quadrupole_coupling_size_MHz": 3.37, "highest_NQR_line_MHz": 0.647}, "Te1": {"Vzz_1e21_V_per_m2": -49.1, "asymmetry": 0.04}, "Te2": {"Vzz_1e21_V_per_m2": -53.9, "asymmetry": 0.45}, "O1": {"Vzz_1e21_V_per_m2": 10.5, "asymmetry": 0.7, "isotope": "17O", "quadrupole_coupling_size_MHz": 6.49, "highest_NQR_line_MHz": 1.81}, "O2": {"Vzz_1e21_V_per_m2": -2.82, "asymmetry": 0.99, "isotope": "17O", "quadrupole_coupling_size_MHz": 1.75, "highest_NQR_line_MHz": 0.463}, "O3": {"Vzz_1e21_V_per_m2": 9.46, "asymmetry": 0.99, "isotope": "17O", "quadrupole_coupling_size_MHz": 5.86, "highest_NQR_line_MHz": 1.55}, "O4": {"Vzz_1e21_V_per_m2": 4.85, "asymmetry": 0.93, "isotope": "17O", "quadrupole_coupling_size_MHz": 3.0, "highest_NQR_line_MHz": 0.803}, "O5": {"Vzz_1e21_V_per_m2": 11.9, "asymmetry": 0.5, "isotope": "17O", "quadrupole_coupling_size_MHz": 7.39, "highest_NQR_line_MHz": 2.12}, "O6": {"Vzz_1e21_V_per_m2": 10.6, "asymmetry": 0.27, "isotope": "17O", "quadrupole_coupling_size_MHz": 6.54, "highest_NQR_line_MHz": 1.93}, "O7": {"Vzz_1e21_V_per_m2": 11.3, "asymmetry": 0.65, "isotope": "17O", "quadrupole_coupling_size_MHz": 6.98, "highest_NQR_line_MHz": 1.96}, "O8": {"Vzz_1e21_V_per_m2": -1.83, "asymmetry": 0.1, "isotope": "17O", "quadrupole_coupling_size_MHz": 1.13, "highest_NQR_line_MHz": 0.34}}}, "ground_state": {"method": "r²SCAN+rVV10", "program": "dft", "energy_above_hull_meV_per_atom": 0, "magnetic_order": "none"}, "notes_on_the_results": {"notes": ["By Löwdin's projections, In's p orbital along the axis of Vzz holds 0.41 electrons, and the two across it 0.40 each on average. These counts move charge from anions to cations, so they compare only between sites with like neighbours, and to about 0.03 electron. In our tests an imbalance of under 0.2 electron followed the gradient poorly.", "Where the asymmetry is near 1, Vzz's sign and axis say little."]}, "run_times": {"this_property": ["r²SCAN+rVV10 single point with electric field gradients (48 atoms, 60 k-points): 38 s on 16 vCPUs (AMD EPYC).", "r²SCAN+rVV10 single point (48 atoms, 60 k-points): 51 s on 16 vCPUs (AMD EPYC).", "Together these used 24 vCPU-minutes."]}}